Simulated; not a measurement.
{"formula": "Li2FeP2O7", "space_group": "P2_1", "property": "electric field gradients and quadrupole couplings", "method": {"name": "r²SCAN+U (U = 2.5 eV on Fe)", "program": "dft", "known_error": "In our tests on 74 crystals, none a known magnet or with a U, 83 quadrupole couplings lay typically 10% from the measured ones, but small ones can be far off, and in four salts with nearly degenerate d orbitals Fe's Mössbauer splittings were mostly 1.6 to 3 times too large."}, "notes": ["The gradients are for atoms at rest. Vzz is the tensor's principal value of largest size. A coupling is the size of eQVzz/h, for the isotope's tabulated quadrupole moment Q (Stone, IAEA, INDC(NDS)-0833, 2021). A site's number counts its element's sites in the structure's order.", "The gradients are those of the magnetic state, whose order, uneven filling of the orbitals or slight distortion can give a site a gradient or an asymmetry that the structure's symmetry forbids. Where it makes a site's atoms differ, the largest is given. An NQR line leaves out the hyperfine field of that order, which would split it.", "The remaining notes are on the crystal's structure and ground state.", "In our tests on oxides, the gap in r²SCAN with a U missed measured ones by 0.5 eV on average, and was about as often too wide as too narrow.", "r²SCAN+U can choose the wrong magnetic order, or give one to a crystal that really has none."], "caution": "The crystal's structure or ground state is in some doubt; see the notes after the results.", "structure": {"cell": {"a": 5.045, "b": 8.256, "c": 7.08, "beta": 109.83}, "sites": [["Li", "2a", 0.1694, 0, 0.1485], ["Li", "2a", 0.289, 0.6795, 0.6023], ["Fe", "2a", 0.2046, 0.3555, 0.2233], ["P", "2a", 0.2021, 0.0569, 0.5808], ["P", "2a", 0.3956, 0.6662, 0.0232], ["O", "2a", 0.0776, 0.53, 0.3865], ["O", "2a", 0.1405, 0.1503, 0.3844], ["O", "2a", 0.2122, 0.8155, 0.9959], ["O", "2a", 0.2301, 0.5101, 0.0048], ["O", "2a", 0.3669, 0.9031, 0.584], ["O", "2a", 0.3878, 0.1792, 0.7501], ["O", "2a", 0.4335, 0.1635, 0.1188]], "relaxed_in": "r²SCAN+U (U = 2.5 eV on Fe)", "starting_structure": "a calculated one from the Materials Project"}, "values": {"sites": {"Li1": {"Vzz_1e21_V_per_m2": 0.198, "asymmetry": 0.19, "Vzz_axis": "at 89° to its shortest bond (to O)", "isotope": "7Li", "quadrupole_coupling_size_MHz": 0.192, "highest_NQR_line_MHz": 0.097}, "Li2": {"Vzz_1e21_V_per_m2": 0.22, "asymmetry": 0.7, "Vzz_axis": "at 84° to its shortest bond (to O)", "isotope": "7Li", "quadrupole_coupling_size_MHz": 0.209, "highest_NQR_line_MHz": 0.113}, "Fe": {"Vzz_1e21_V_per_m2": 20.4, "asymmetry": 0.17}, "P1": {"Vzz_1e21_V_per_m2": 5.22, "asymmetry": 0.23}, "P2": {"Vzz_1e21_V_per_m2": 5.94, "asymmetry": 0.14}, "O1": {"Vzz_1e21_V_per_m2": 8.41, "asymmetry": 0.3, "isotope": "17O", "quadrupole_coupling_size_MHz": 5.21, "highest_NQR_line_MHz": 1.53}, "O2": {"Vzz_1e21_V_per_m2": 8.88, "asymmetry": 0.02, "isotope": "17O", "quadrupole_coupling_size_MHz": 5.5, "highest_NQR_line_MHz": 1.65}, "O3": {"Vzz_1e21_V_per_m2": 8.85, "asymmetry": 0.37, "isotope": "17O", "quadrupole_coupling_size_MHz": 5.48, "highest_NQR_line_MHz": 1.6}, "O4": {"Vzz_1e21_V_per_m2": 8.84, "asymmetry": 0.35, "isotope": "17O", "quadrupole_coupling_size_MHz": 5.47, "highest_NQR_line_MHz": 1.6}, "O5": {"Vzz_1e21_V_per_m2": 8.59, "asymmetry": 0.3, "isotope": "17O", "quadrupole_coupling_size_MHz": 5.32, "highest_NQR_line_MHz": 1.57}, "O6": {"Vzz_1e21_V_per_m2": 13.6, "asymmetry": 0.36, "isotope": "17O", "quadrupole_coupling_size_MHz": 8.44, "highest_NQR_line_MHz": 2.47}, "O7": {"Vzz_1e21_V_per_m2": 9.01, "asymmetry": 0.19, "isotope": "17O", "quadrupole_coupling_size_MHz": 5.58, "highest_NQR_line_MHz": 1.66}}}, "ground_state": {"method": "r²SCAN+U", "program": "dft", "energy_above_hull_meV_per_atom": 13, "magnetic_order": "antiferromagnetic"}, "notes_on_the_results": {"notes": ["The remaining notes are on the crystal's structure and ground state.", "Another structure of this formula, one from the Materials Project in space group P2_1/c, lies 13 meV per atom below the crystal.", "The electrons with a U may settle in several states, and this is the lowest that a search found in this cell."]}, "run_times": {"this_property": ["r²SCAN+U single point with electric field gradients (24 atoms, 144 k-points, spin-polarised): 2.1 min on 16 vCPUs (Intel Xeon)."]}}